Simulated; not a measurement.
{"formula": "C18H8F16I2N4", "space_group": "P-1", "property": "relaxed structure and formation energy", "method": {"name": "r²SCAN+rVV10", "program": "dft", "known_error": "On molecular and organic crystals with hydrogen in our tests, none with a Hubbard U, it put 14 formation energies 0.1 eV per atom below their measured enthalpies, and made volumes 5% too small, on average. Its competing phases and elements may have used any of our builds. Put on one zero, their energies agreed within 0.13 meV per atom in nine of ten, but about one magnetic run in fifty ended in another state."}, "notes": ["The values with spin–orbit coupling rest on a further run, with no atom moved. All the others leave it out.", "The hull is built from a list of measured and predicted phases of these elements, in the same method. Most of those were relaxed by a learned potential and then loosely by DFT, which in a few left the potential's cell as it was.", "The cohesive energy is relative to free atoms, and not to free molecules.", "An organic compound can lie far above the hull and still keep, since its bonds change only over high barriers.", "The groups are judged by their atoms' distances, and leave out bonds to metals.", "A label such as C1 counts that element's sites, in the structure's order.", "The formation energy is relative to graphite, H₂ molecules, N₂ molecules, solid I₂ and F₂ molecules.", "Our list of phases has no other structure of this formula, so none was compared."], "caution": "Some of these results are doubtful; see the notes after them.", "structure": {"cell": {"a": 5.023, "b": 8.413, "c": 13.517, "alpha": 81.77, "beta": 86.5, "gamma": 87.98}, "sites": [["C", "2i", -0.003, 0.3625, 0.3266], ["C", "2i", 0.1056, 0.8051, 0.5273], ["C", "2i", 0.0942, 0.2565, 0.5213], ["C", "2i", 0.1984, 0.4335, 0.3688], ["C", "2i", 0.2479, 0.3786, 0.4686], ["C", "2i", 0.3409, 0.9124, 0.1885], ["C", "2i", 0.3878, 0.6852, 0.0741], ["C", "2i", 0.4278, 0.4471, 0.9672], ["C", "2i", 0.471, 0.2098, 0.8591], ["H", "2i", 0.0463, 0.6013, 0.7511], ["H", "2i", 0.1304, 0.2129, 0.5987], ["H", "2i", 0.2329, 0.8985, 0.4883], ["H", "2i", 0.3157, 0.5276, 0.3261], ["N", "2i", 0.1526, 0.7541, 0.6229], ["N", "2i", 0.4453, 0.4382, 0.5226], ["I", "2i", 0.4409, 0.9358, 0.7273], ["F", "2i", 0.1578, 0.8286, 0.2507], ["F", "2i", 0.1826, 0.6115, 0.1296], ["F", "2i", 0.2113, 1.0049, 0.1164], ["F", "2i", 0.2242, 0.3738, 0.023], ["F", "2i", 0.2768, 0.1295, 0.9157], ["F", "2i", 0.2918, 0.7829, 0.9963], ["F", "2i", 0.3612, 0.3081, 0.7834], ["F", "2i", 0.3314, 0.545, 0.8891]], "relaxed_in": "r²SCAN+rVV10", "before_relaxation": {"source": "a measured one from the Crystallography Open Database", "space_group": "P-1", "cell": {"a": 5.248, "b": 8.693, "c": 13.289, "alpha": 84.32, "beta": 86.25, "gamma": 88.24}, "sites": [["C", "2i", 0.0135, 0.3558, 0.3269], ["C", "2i", 0.0802, 0.7986, 0.5265], ["C", "2i", 0.1114, 0.2646, 0.5218], ["C", "2i", 0.2075, 0.4264, 0.3689], ["C", "2i", 0.2556, 0.3799, 0.4684], ["C", "2i", 0.3568, 0.9058, 0.1951], ["C", "2i", 0.3935, 0.6821, 0.0765], ["C", "2i", 0.4347, 0.4486, 0.965], ["C", "2i", 0.4685, 0.2101, 0.8592], ["H", "2i", 0.026, 0.617, 0.741], ["H", "2i", 0.137, 0.228, 0.591], ["H", "2i", 0.179, 0.873, 0.492], ["H", "2i", 0.289, 0.497, 0.331], ["N", "2i", 0.1301, 0.7548, 0.6224], ["N", "2i", 0.4487, 0.4423, 0.5234], ["I", "2i", 0.4296, 0.9407, 0.7259], ["F", "2i", 0.1941, 0.8253, 0.2625], ["F", "2i", 0.1993, 0.6153, 0.1344], ["F", "2i", 0.2158, 0.9876, 0.1269], ["F", "2i", 0.2301, 0.3863, 0.0156], ["F", "2i", 0.2954, 0.1307, 0.9201], ["F", "2i", 0.296, 0.7683, 0.9988], ["F", "2i", 0.3451, 0.2983, 0.7875], ["F", "2i", 0.3568, 0.542, 0.8856]]}}, "values": {"formation_energy_eV_per_atom": -0.684, "energy_above_hull_meV_per_atom": 315, "cohesive_energy_eV_per_atom": 4.72, "band_gap_eV": 2.0, "gap_is_direct": false, "least_direct_gap_eV": 2.01, "density_g_per_cm3": 2.47, "volume_Å3_per_atom": 11.75, "magnetic_order": "none", "formation_energy_with_spin_orbit_eV_per_atom": -0.683, "band_gap_with_spin_orbit_eV": 2.0, "least_direct_gap_with_spin_orbit_eV": 2.0, "covalent_groups_of_non_metals_per_formula_unit": {"C10H8N4": 1, "C8F16I2": 1}, "dimensions_of_bonding": 0, "is_polar": false, "nearest_neighbours_Å": {"C–H": 1.08, "N–N": 1.25, "C–N": 1.33, "C–F": 1.34, "C–C": 1.38, "C–I": 2.19}, "neighbours": {"C1 and C2": "1 H at 1.08 to 1.09 Å, 1 N at 1.33 to 1.34 Å and 1 C at 1.38 to 1.39 Å (N–C–C 123°)", "C3 and C4": "1 H at 1.08 Å and 2 C at 1.38 to 1.40 Å (C–C–C 118°)", "C5": "2 C at 1.39 and 1.40 Å and 1 N at 1.41 Å", "C6": "2 F at 1.34 and 1.35 Å (108° apart), 1 C at 1.55 Å and 1 I at 2.19 Å", "C7, C8 and C9": "2 F at 1.34 to 1.35 Å (109° apart) and 2 C at 1.55 to 1.57 Å", "H1, H2, H3 and H4": "1 C at 1.08 to 1.09 Å", "N1": "2 C at 1.33 and 1.34 Å (119° apart)", "N2": "1 N at 1.25 Å and 1 C at 1.41 Å (N–N–C 114°)", "I": "1 C at 2.19 Å", "F1, F2, F3, F4, F5, F6, F7 and F8": "1 C at 1.34 to 1.35 Å"}, "lowest_mixture_of_other_formulas": [{"formula": "C", "share_of_atoms": 0.316}, {"formula": "CF4", "space_group": "C2/c", "share_of_atoms": 0.298, "formation_energy_eV_per_atom": -2.036, "structure_is_from": "the Materials Project"}, {"formula": "NH4(HF)3F", "space_group": "R3c", "share_of_atoms": 0.286, "formation_energy_eV_per_atom": -1.365, "structure_is_from": "the Materials Project"}, {"formula": "N2", "space_group": "P4_2/mnm", "share_of_atoms": 0.059, "formation_energy_eV_per_atom": -0.047, "structure_is_from": "the Materials Project"}, {"formula": "I2", "share_of_atoms": 0.042}], "energy_above_that_mixture_meV_per_atom": 315}, "measured": ["Measured at 153 K: a = 5.248 Å, b = 8.693 Å, c = 13.289 Å, α = 84.32°, β = 86.25° and γ = 88.24° (Fox et al., CrystEngComm, 2008; COD 7202209). The relaxed volume is 6.3% smaller. In the measured cell, the relaxed fractional coordinates put every atom but H within 0.26 Å of its measured place, and every H within 0.37 Å. A measured place of H is often rough, above all where it was found with X-rays, which hardly see H and put it too near the atom that it is bonded to.", "Measured: volume 12.54 Å³/atom (153 K, diffraction)."], "notes_on_the_results": {"notes": ["DFT reaches this structure both by itself and after a learned potential has taken the relaxation's first steps. No distortion of lower symmetry was looked for, except any that an order of spins or orbitals brings, so the crystal may be unstable against one.", "Its volume ends 6% smaller than in the measured structure from which it began. The calculation leaves out thermal and zero-point expansion.", "The strongest bonds, judged by their lengths, form separate C₈I₂F₁₆ and C₁₀H₈N₄ groups, and the shortest contact between those is H–F at 2.40 Å. Between atoms other than H it is N–I at 2.73 Å.", "No moments survive from a start with parallel spins.", "The band gap is indirect, from the zone-boundary point k = (0.5, 0, 0) to the zone-boundary point k = (0, 0, 0.5). The least direct gap lies at the zone-boundary point k = (0, 0, 0.5). Here k is in the reciprocal axes of the conventional cell.", "In our tests on crystals of molecules, so narrow a gap in r²SCAN+rVV10 was typically 25 to 40% narrower than HSE06's, which may itself be too narrow."]}, "run_times": {"relaxation_and_ground_state": ["The learned potential PET-MAD, first guess at the structure, which DFT may not use (48 atoms): 38 s on 4 vCPUs (Intel Xeon).", "r²SCAN+rVV10 single point, 3 runs (48 atoms): from 7 s (12 k-points) to 14 s (20 k-points, spin-polarised) on 16 vCPUs (AMD EPYC), summing to 34 s.", "r²SCAN+rVV10 relaxation, 4 runs (48 atoms): from 11 s (20 k-points, 2 steps) to 66 s (20 k-points, 15 steps) on 16 vCPUs (AMD EPYC), summing to 2.2 min.", "r²SCAN+rVV10 single point with band energies, 2 runs (48 atoms, 20 k-points): 22 s (bands at 22 k-points) and 32 s (bands at 78 k-points) on 16 vCPUs.", "r²SCAN+rVV10+SOC single point with band energies (48 atoms, 12 k-points, bands at 12 k-points): 22 s on 16 vCPUs (AMD EPYC).", "Together these used 67 vCPU-minutes."]}}